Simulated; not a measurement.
{"formula": "C6H9NO7S", "space_group": "P-1", "property": "band gap", "method": {"name": "HSE06, without phonons or spin–orbit coupling, but for the values that name the coupling", "program": "dft", "known_error": "In our tests on crystals of molecules or rare-gas atoms, HSE06's gap was 2 to 4.6 eV narrower than our G₀W₀'s and 3.8 narrower than one measured band gap, though 0.3 above one edge of absorption."}, "notes": ["Coordinates of k are in the reciprocal axes of the conventional cell."], "caution": "The crystal's structure or ground state is in some doubt; see the notes after the results.", "values": {"band_gap_eV": 4.23, "gap_type": "direct", "valence_top_at": "zone-boundary point k = (0.5, 0, −0.5)", "conduction_bottom_at": "zone-boundary point k = (0.5, 0, −0.5)", "least_direct_gap_eV": 4.23, "band_gap_with_spin_orbit_eV": 4.23}, "structure": {"cell": {"a": 7.646, "b": 7.763, "c": 9.204, "alpha": 89.65, "beta": 92.64, "gamma": 117.61}, "sites": [["C", "2i", 0.0353, 0.2738, 0.2093], ["C", "2i", 0.0213, 0.2585, 0.9073], ["C", "2i", 0.1502, 0.7836, 0.0228], ["C", "2i", 0.1392, 0.7768, 0.872], ["C", "2i", 0.2063, 0.32, 0.1366], ["C", "2i", 0.1998, 0.3106, 0.9856], ["H", "2i", 0.0366, 0.2772, 0.3265], ["H", "2i", 0.2889, 0.8258, 0.083], ["H", "2i", 0.2329, 0.1559, 0.5384], ["H", "2i", 0.2611, 0.5458, 0.5222], ["H", "2i", 0.2911, 0.698, 0.4004], ["H", "2i", 0.2952, 0.0639, 0.4066], ["H", "2i", 0.3433, 0.3593, 0.1987], ["H", "2i", 0.332, 0.3415, 0.9287], ["H", "2i", 0.4804, 0.2736, 0.5008], ["O", "2i", 0.1033, 0.1244, 0.6774], ["O", "2i", 0.1226, 0.4471, 0.6666], ["O", "2i", 0.1976, 0.8409, 0.3309], ["O", "2i", 0.3473, 0.6163, 0.4429], ["O", "2i", 0.3224, 0.1877, 0.4557], ["O", "2i", 0.3272, 0.8765, 0.6698], ["O", "2i", 0.4579, 0.8198, 0.8662], ["N", "2i", 0.3206, 0.8278, 0.7971], ["S", "2i", 0.0136, 0.2474, 0.7153]], "relaxed_in": "r²SCAN+rVV10", "starting_structure": "a measured one from the Crystallography Open Database"}, "ground_state": {"method": "r²SCAN+rVV10", "program": "dft", "energy_above_hull_meV_per_atom": 294, "band_gap_eV": 3.24, "magnetic_order": "none"}, "notes_on_the_results": {"notes": ["The valence bands are as high at Γ, to within 0.01 eV.", "Spin–orbit coupling doesn't change the gap in r²SCAN on this structure, and so is taken not to change HSE06's.", "The remaining notes are on the crystal's structure and ground state.", "The crystal's relaxation moved far from the starting structure.", "Its volume ends 6% smaller than in the measured structure from which it began. The calculation leaves out thermal and zero-point expansion."]}, "run_times": {"this_property": ["HSE06 single point with band energies (48 atoms, 12 k-points, bands at 6 k-points): 20 s on 16 vCPUs (AMD EPYC).", "r²SCAN single point, 2 runs (48 atoms): 6 s (3×3×3 k-mesh) and 13 s (80 k-points) on 16 vCPUs (AMD EPYC).", "r²SCAN single point with band energies, 2 runs (48 atoms, 3×3×3 k-mesh): 12 s (bands at 38 k-points) and 27 s (bands at 91 k-points) on 16 vCPUs (AMD EPYC).", "r²SCAN+SOC single point with band energies (48 atoms, 3×3×3 k-mesh, with a search for the band edges over many further k-points): 29 s on 16 vCPUs (AMD EPYC).", "Together these used 29 vCPU-minutes.", "Of these, the runs added for a study of the band edges with spin–orbit coupling (methods run: r²SCAN, r²SCAN+SOC) used 23 vCPU-minutes.", "A calculation may also rest on runs that weren't added for it."]}}